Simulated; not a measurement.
{"formula": "AgCuHgSiSe4", "space_group": "I-4", "property": "Seebeck coefficient against doping and temperature", "of": {"carriers": "electrons"}, "method": {"name": "Boltzmann equation at a constant relaxation time, on HSE06's bands with spin–orbit coupling, as our own script fitted them to its levels and r²SCAN's", "program": "The DFT code and BoltzTraP2 26.3.1", "known_error": "In our tests on five undoped semimetals at 300 K, it had the wrong sign in two, and missed the measured coefficients by 8 to 79 μV/K, while it gave another, Fe₂VAl, a false gap of about 1 eV. In later tests with the DFT code on ScAs and WSi₂, whose bands overlap by over 1 eV, it had the right signs, and missed their small coefficients by up to 7 μV/K. In our tests on 16 doped crystals with gaps under 1 eV in r²SCAN, it missed 66 measured coefficients by 20 μV/K in the median, and nine in ten by under 70."}, "notes": ["BoltzTraP2 interpolated the bands from 246 k-points that symmetry leaves distinct, and misses further points near the edges by about 1 meV.", "Each mass is that of one parabolic band with as many electrons and the same conductivity or Seebeck coefficient. Those are of the electrons alone, and count the undoped crystal's own among them.", "The values without an axis are for grains of all orientations side by side.", "While one sign of carrier conducts, the coefficient depends on how the relaxation time changes with energy, and not on its length. The second set of values has scattering in proportion to the density of states, which in doped crystals missed measurements by more, nearly always falling short, and sometimes had the wrong sign.", "Doping only moves the Fermi level in the static crystal's bands, which is crude at 10²¹ per cm³. Phonon drag and polarons are left out, and whether the crystal can be so doped or so heated isn't calculated.", "The remaining notes are on the crystal's structure and ground state.", "r²SCAN puts Cu's and Ag's filled d levels too high, so such a compound's gap is typically 0.6 to 1.1 eV too narrow, and can close."], "caution": "Some of these results are doubtful; see the notes after them.", "values": {"net_doping_per_cm3": [1e+18, 1e+19, 1e+20, 1e+21], "seebeck_coefficient_microvolt_per_K": {"300 K": [-217, -74, -31, null], "600 K": [-310, -138, -69, null], "900 K": [-362, -196, -106, null]}, "seebeck_coefficient_with_scattering_by_density_of_states_microvolt_per_K": {"300 K": [-164, -36, 18, null], "600 K": [-247, -80, 15, null], "900 K": [-296, -119, 4, null]}, "seebeck_coefficient_by_axis_microvolt_per_K": {"a": {"300 K": [-218, -75, -33, null], "600 K": [-311, -140, -75, null], "900 K": [-366, -200, -116, null]}, "c": {"300 K": [-214, -72, -24, null], "600 K": [-305, -134, -49, null], "900 K": [-352, -184, -75, null]}}, "conductivity_over_relaxation_time_1e18_per_ohm_m_s": {"300 K": [0.23, 2.0, 12, null], "600 K": [0.21, 1.8, 12, null], "900 K": [0.19, 1.7, 11, null]}, "conductivity_over_relaxation_time_by_axis_1e18_per_ohm_m_s": {"a": {"300 K": [0.24, 2.1, 14, null], "600 K": [0.22, 2.0, 13, null], "900 K": [0.21, 1.8, 13, null]}, "c": {"300 K": [0.21, 1.7, 9.2, null], "600 K": [0.18, 1.6, 8.7, null], "900 K": [0.16, 1.4, 8.0, null]}}, "undoped_seebeck_coefficient_microvolt_per_K": {"600 K": -488, "900 K": -319}, "undoped_seebeck_coefficient_with_scattering_by_density_of_states_microvolt_per_K": {"600 K": -662, "900 K": -424}, "undoped_seebeck_coefficient_by_axis_microvolt_per_K": {"a": {"600 K": -502, "900 K": -330}, "c": {"600 K": -454, "900 K": -292}}, "undoped_conductivity_over_relaxation_time_1e18_per_ohm_m_s": {"600 K": 0.0017, "900 K": 0.047}, "undoped_conductivity_over_relaxation_time_by_axis_1e18_per_ohm_m_s": {"a": {"600 K": 0.0018, "900 K": 0.05}, "c": {"600 K": 0.0015, "900 K": 0.04}}, "undoped_carriers_of_each_sign_per_cm3": {"600 K": 7000000000000000.0, "900 K": 2.2e+17}, "fermi_level_above_the_conduction_band_bottom_eV": {"300 K": [0.01, 0.13, 0.46, null], "600 K": [-0.05, 0.11, 0.44, null], "900 K": [-0.13, 0.07, 0.4, null]}, "conductivity_mass_in_electron_masses": {"300 K": [0.12, 0.14, 0.23, null], "600 K": [0.14, 0.15, 0.24, null], "900 K": [0.16, 0.17, 0.25, null]}, "seebeck_mass_in_electron_masses": {"300 K": [0.11, 0.12, 0.22, null], "600 K": [0.12, 0.13, 0.25, null], "900 K": [0.13, 0.14, 0.28, null]}, "highest_power_factor_over_relaxation_time_1e10_W_per_m_K2_s": {"300 K": 1.7, "600 K": 8.0, "900 K": 18}, "doping_at_that_power_factor_per_cm3": {"300 K": 1e+20, "600 K": 1e+20, "900 K": 2e+20}, "seebeck_coefficient_at_that_power_factor_microvolt_per_K": {"300 K": -35, "600 K": -72, "900 K": -102}, "with_a_coefficient_of_at_least_100_microvolt_per_K": {"highest_power_factor_over_relaxation_time_1e10_W_per_m_K2_s": {"300 K": 1.3, "600 K": 3.5}, "doping_at_that_power_factor_per_cm3": {"300 K": 3e+18, "600 K": 1e+19}, "seebeck_coefficient_at_that_power_factor_microvolt_per_K": {"300 K": -132, "600 K": -132}}, "gap_of_these_bands_eV": 0.8}, "structure": {"cell": {"a": 5.864, "c": 11.209}, "sites": [["Ag", "2a", 0, 0, 0], ["Cu", "2b", 0, 0, 0.5], ["Hg", "2c", 0, 0.5, 0.25], ["Si", "2d", 0, 0.5, 0.75], ["Se", "8g", 0.2034, 0.2641, 0.6251]], "relaxed_in": "r²SCAN", "starting_structure": "a calculated one from the Open Quantum Materials Database"}, "ground_state": {"method": "r²SCAN", "program": "dft", "energy_above_hull_meV_per_atom": 8, "magnetic_order": "none"}, "notes_on_the_results": {"notes": ["The bands are r²SCAN's, corrected by a fit to HSE06's own levels at 51 k-points. Near the edges the fit misses a point that is left out of it by about 8 meV, on average.", "The bands have a gap of 0.80 eV, against a gap of 0.14 eV in r²SCAN with spin–orbit coupling. HSE06 was made self-consistent on a thin k-mesh, which can widen a narrow gap by about 0.05 eV.", "Within 0.3 eV of their bottom, the conduction bands have minima at Γ (one valley).", "The undoped crystal's own electrons and holes change the coefficient by 10 μV/K or more up to 10¹⁸ per cm³ at 900 K, and the second set's often at heavier doping and lower temperature too. Those values hang on the gap, and on giving electrons and holes the same relaxation time.", "The undoped values hang on the gap, and the coefficient above all on the assumption that electrons and holes have the same relaxation time. At 600 K they hold only for a perfect crystal, since a real one's defects can outnumber so few carriers. At 300 K the gap is too wide for the sums to give them.", "A null Seebeck coefficient at one doping is where the Fermi level would lie over 0.5 eV beyond the gap, which wasn't calculated.", "The highest power factor is sought among the dopings of 10¹⁷ to 10²¹ per cm³ that give the coefficient the carriers' own sign, and leave the Fermi level within 0.5 eV of the gap. At 300, 600 and 900 K it is still rising at one of those limits. At 300 and 600 K its coefficient is under 100 μV/K in size, so the carriers' own conduction of heat would leave a poor thermoelectric."]}, "run_times": {"this_property": ["r²SCAN+SOC single point with band energies, 9 runs (8 atoms, 5×5×5 k-mesh): from 14 s (bands at 15 k-points) to 39 s (bands at 83 k-points) on 16 vCPUs, summing to 3.6 min.", "Gaussian-process model of a hybrid's correction to the bands, 4 runs: 1 to 2 s each on 4 vCPUs (AMD EPYC), summing to 7 s.", "HSE06+SOC single point with band energies, 3 runs (8 atoms, 16 k-points, light settings): from 2.8 min (bands at 14 k-points) to 3.9 min (bands at 18 k-points) on 16 vCPUs (AMD EPYC), summing to 10 min.", "BoltzTraP2, band interpolation and Boltzmann transport (8 atoms, 10 bands, 246 irreducible k-points): 11 s on 4 vCPUs (AMD EPYC).", "BoltzTraP2, band interpolation and search for valleys (8 atoms, 10 bands, 246 irreducible k-points): 10 s on 4 vCPUs (AMD EPYC).", "Together these used 3.7 vCPU-hours."]}}